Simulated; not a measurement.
{"formula": "C13H13NO2", "space_group": "Cc", "property": "relaxed structure and formation energy", "method": {"name": "r²SCAN+rVV10", "program": "dft", "known_error": "On molecular and organic crystals with hydrogen in our tests, none with a Hubbard U, it put 14 formation energies 0.1 eV per atom below their measured enthalpies, and made volumes 5% too small, on average. Its competing phases and elements may have used any of our builds. Put on one zero, their energies agreed within 0.13 meV per atom in nine of ten, but about one magnetic run in fifty ended in another state."}, "notes": ["The hull is built from a list of measured and predicted phases of these elements, in the same method. Most of those were relaxed by a learned potential and then loosely by DFT, which in a few left the potential's cell as it was.", "The formation energy leaves out zero-point energy, which matters with so much hydrogen.", "The cohesive energy is relative to free atoms, and not to free molecules.", "An organic compound can lie far above the hull and still keep, since its bonds change only over high barriers.", "The groups are judged by their atoms' distances, and leave out bonds to metals.", "A label such as C1 counts that element's sites, in the structure's order.", "The formation energy is relative to graphite, H₂ molecules, O₂ molecules and N₂ molecules.", "Our list of phases has no other structure of this formula, so none was compared.", "In a crystal of molecules, the gap in r²SCAN+rVV10 was typically 35 to 45% narrower than by G₀W₀ in our tests."], "values": {"formation_energy_eV_per_atom": -0.128, "energy_above_hull_meV_per_atom": 212, "cohesive_energy_eV_per_atom": 4.99, "band_gap_eV": 3.64, "gap_is_direct": false, "least_direct_gap_eV": 3.67, "density_g_per_cm3": 1.48, "volume_Å3_per_atom": 8.32, "magnetic_order": "none", "covalent_groups_of_non_metals_per_formula_unit": {"C13H13NO2": 1}, "dimensions_of_bonding": 0, "is_polar": true, "nearest_neighbours_Å": {"C–H": 1.08, "C–O": 1.23, "C–N": 1.36, "C–C": 1.39}, "neighbours": {"C1 and C8": "2 H at 1.09 to 1.10 Å (108 to 109° apart), 1 N at 1.45 to 1.47 Å and 1 C at 1.51 to 1.52 Å (N–C–C 108 to 113°)", "C2 and C10": "1 H at 1.09 Å, 1 O at 1.45 Å and 2 C at 1.47 to 1.51 Å", "C3, C7, C11 and C13": "1 H at 1.08 to 1.09 Å and 2 C at 1.39 Å (C–C–C 120°)", "C4 and C9": "3 C at 1.39 to 1.51 Å", "C5": "2 H at 1.09 and 1.10 Å (104° apart) and 2 C at 1.51 and 1.56 Å (C–C–C 122°)", "C6": "1 H at 1.09 Å and 3 C (1 at 1.51, 1 at 1.52 and 1 at 1.56 Å)", "C12": "1 O at 1.23 Å, 1 N at 1.36 Å and 1 C at 1.49 Å", "H1, H2, H3, H4, H5, H6, H7, H8, H9, H10, H11, H12 and H13": "1 C at 1.08 to 1.10 Å", "O1": "1 C at 1.23 Å", "O2": "2 C at 1.45 Å (61° apart)", "N": "3 C (1 at 1.36, 1 at 1.45 and 1 at 1.47 Å)"}, "lowest_mixture_of_other_formulas": [{"formula": "C", "share_of_atoms": 0.397}, {"formula": "CH4", "space_group": "I-43m", "share_of_atoms": 0.259, "formation_energy_eV_per_atom": -0.258, "structure_is_from": "the Materials Project"}, {"formula": "NH3·H2O", "space_group": "Pbca", "share_of_atoms": 0.241, "formation_energy_eV_per_atom": -0.675}, {"formula": "H2O", "space_group": "R-3", "share_of_atoms": 0.103, "formation_energy_eV_per_atom": -1.067, "structure_is_from": "the Materials Project"}], "energy_above_that_mixture_meV_per_atom": 212}, "structure": {"cell": {"a": 7.069, "b": 16.252, "c": 8.561, "beta": 101.01}, "sites": [["C", "4a", 0, 0.0382, 0], ["C", "4a", 0.0105, 0.1872, 0.7966], ["C", "4a", 0.0345, 0.4048, 0.9088], ["C", "4a", 0.1502, 0.1199, 0.2715], ["C", "4a", 0.1884, 0.1605, 0.9134], ["C", "4a", 0.1964, 0.0769, 0.0035], ["C", "4a", 0.2146, 0.1378, 0.4319], ["C", "4a", 0.2288, 0.3639, 0.4383], ["C", "4a", 0.2782, 0.0901, 0.1779], ["C", "4a", 0.3067, 0.323, 0.3052], ["C", "4a", 0.4066, 0.1251, 0.5005], ["C", "4a", 0.451, 0.357, 0.6921], ["C", "4a", 0.4703, 0.0777, 0.248], ["H", "4a", 0.014, 0.016, 0.5768], ["H", "4a", 0.043, 0.2403, 0.7286], ["H", "4a", 0.0709, 0.4449, 0.6767], ["H", "4a", 0.1129, 0.162, 0.5004], ["H", "4a", 0.1238, 0.4112, 0.3887], ["H", "4a", 0.1851, 0.4127, 0.9627], ["H", "4a", 0.1543, 0.3175, 0.4961], ["H", "4a", 0.2208, 0.2115, 0.9983], ["H", "4a", 0.2069, 0.2781, 0.2413], ["H", "4a", 0.2873, 0.0339, 0.9531], ["H", "4a", 0.3064, 0.1624, 0.8478], ["H", "4a", 0.4566, 0.1395, 0.625], ["H", "4a", 0.4298, 0.4801, 0.3808], ["O", "4a", 0.3642, 0.2998, 0.7415], ["O", "4a", 0.3938, 0.3739, 0.1998], ["N", "4a", 0.3779, 0.4005, 0.5578]], "relaxed_in": "r²SCAN+rVV10", "before_relaxation": {"source": "a measured one from the Crystallography Open Database", "space_group": "Cc", "cell": {"a": 7.16, "b": 16.533, "c": 8.728, "beta": 101.36}, "sites": [["C", "4a", 0, 0.0397, 0], ["C", "4a", 0.0116, 0.1848, 0.7961], ["C", "4a", 0.0233, 0.4026, 0.9085], ["C", "4a", 0.1445, 0.1215, 0.2675], ["C", "4a", 0.1866, 0.1592, 0.9154], ["C", "4a", 0.1946, 0.0777, 0.0058], ["C", "4a", 0.2055, 0.1384, 0.425], ["C", "4a", 0.2312, 0.3642, 0.4329], ["C", "4a", 0.2731, 0.0922, 0.1772], ["C", "4a", 0.3099, 0.325, 0.3028], ["C", "4a", 0.395, 0.1261, 0.4958], ["C", "4a", 0.4472, 0.3564, 0.6852], ["C", "4a", 0.4628, 0.0806, 0.2497], ["H", "4a", 0.012, 0.0086, 0.5683], ["H", "4a", 0.0356, 0.2332, 0.7341], ["H", "4a", 0.0516, 0.4389, 0.6906], ["H", "4a", 0.1178, 0.1584, 0.4846], ["H", "4a", 0.1395, 0.4068, 0.388], ["H", "4a", 0.1528, 0.411, 0.957], ["H", "4a", 0.1608, 0.323, 0.4814], ["H", "4a", 0.2117, 0.2027, 0.9949], ["H", "4a", 0.2258, 0.2819, 0.2458], ["H", "4a", 0.2785, 0.0387, 0.9634], ["H", "4a", 0.2953, 0.1592, 0.8607], ["H", "4a", 0.4367, 0.1375, 0.6039], ["H", "4a", 0.4443, 0.4772, 0.3919], ["O", "4a", 0.3603, 0.3001, 0.7314], ["O", "4a", 0.3974, 0.3764, 0.2012], ["N", "4a", 0.3776, 0.3999, 0.5537]]}}, "measured": ["Measured at 150 K: a = 7.160 Å, b = 16.533 Å, c = 8.728 Å and β = 101.36° (Gallucci et al., Acta Crystallographica E, 2007; COD 2214645). The relaxed volume is 4.7% smaller. In the measured cell, the relaxed fractional coordinates put every atom but H within 0.08 Å of its measured place, and every H within 0.23 Å. A measured place of H is often rough, above all where it was found with X-rays, which hardly see H and put it too near the atom that it is bonded to."], "notes_on_the_results": {"notes": ["DFT reaches this structure both by itself and after a learned potential has taken the relaxation's first steps. No distortion of lower symmetry was looked for, except any that an order of spins or orbitals brings, so the crystal may be unstable against one.", "The strongest bonds, judged by their lengths, form separate C₁₃H₁₃O₂N groups, and the shortest contact between those is H–H at 2.29 Å. Between atoms other than H it is C–O at 3.09 Å.", "No moments survive from a start with parallel spins.", "The band gap is indirect, from a point near k = (0.4, 0, −0.22) to a point near k = (0.11, 1, 0.39). The least direct gap lies at Γ. Here k is in the reciprocal axes of the conventional cell."]}, "run_times": {"relaxation_and_ground_state": ["The learned potential PET-MAD, first guess at the structure, which DFT may not use (58 atoms): 37 s on 4 vCPUs (AMD EPYC).", "r²SCAN+rVV10 single point, 2 runs (58 atoms, 24 k-points, spin-polarised): 10 to 25 s each on 16 vCPUs.", "r²SCAN+rVV10 relaxation, 4 runs (58 atoms): from 22 s (12 k-points, 7 steps) to 64 s (24 k-points, 12 steps) on 16 vCPUs (Intel Xeon), summing to 2.4 min.", "r²SCAN+rVV10 single point with band energies, 2 runs (58 atoms, 24 k-points): 64 s (bands at 35 k-points) and 1.7 min (bands at 65 k-points) on 16 vCPUs (Intel Xeon).", "Together these used 93 vCPU-minutes."]}}